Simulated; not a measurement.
{"formula": "In2O3", "space_group": "R-3c", "property": "point defect", "of": {"defect": "interstitial O"}, "method": {"name": "r²SCAN supercell at one k-point, searched from several starting structures in PBEsol, relaxed in VASP, given its energies by single points in our DFT code, corrected for its size, and set against HSE06's band edges", "program": "VASP 6.6.1 for the supercells' structures, with our DFT code for their energies, our DFT code for the band edges and the permittivity, and pydefect 0.10.1 for the correction", "known_error": "This sort of defect wasn't checked systematically, but donors' levels deeper than 0.1 eV were 0.4 eV from measured ones on average, and anion vacancies' 0.6 eV; formation energies were 0.5 eV off for Schottky and Frenkel pairs, nearly all in halides, and a like calculation of neutral oxygen vacancies was 0.8 eV off. All those tests but the oxygen vacancies' had VASP's energies for the supercells, and not our DFT code's. The cells weren't relaxed again in our DFT code, which would usually change the energies only slightly. A capture's relaxation and emission peak are more sensitive to that."}, "notes": ["Charges from +2 to −2 were calculated, in a supercell of 60 atoms whose images lie 9.7 Å apart. There, at one mean-value k-point, away from Γ, VASP relaxed 18 defect structures with PBEsol, and then, with r²SCAN, the best at each charge that the defect held. A relaxation stops, often at its first step in the second functional, once it is predicted to gain under 4 meV more in the first or 8 meV in the second, and that gain is counted. One that runs out of steps may have up to 50 meV left. The size correction (after Kumagai and Oba) uses a static permittivity of 11.1 to 14.0 by axis.", "O₂ is taken as no richer than at 1000 K and 1 bar, and all else is at 0 K.", "The remaining notes are on the crystal's structure and ground state.", "The measured crystal that matches it was made under high pressure, and may be only metastable at normal pressure.", "A real form can lie above another if it is made at high pressure or temperature. DFT can also misrank two forms, as r²SCAN puts rutile above anatase, and hcp Co above bcc.", "The gap of an oxide of Zn, Cd, In or tetravalent Sn in r²SCAN is often half the real one."], "caution": "The crystal's structure or ground state is in some doubt; see the notes after the results.", "structure": {"cell": {"a": 5.508, "c": 14.561}, "sites": [["In", "12c", 0, 0, 0.143], ["O", "18e", 0.2966, 0, 0.25]], "relaxed_in": "r²SCAN", "starting_structure": "a measured one from the Crystallography Open Database"}, "values": {"host_band_gap_eV": 2.74, "stable_charges": [2, 1, 0], "transition_levels": [{"charges": "+2/+1", "above_valence_band_eV": 0.47, "below_conduction_band_eV": 2.26}, {"charges": "+1/0", "above_valence_band_eV": 1.1, "below_conduction_band_eV": 1.63}], "formation_energy_with_fermi_level_at_valence_band_top_eV": {"+2": 1.39, "+1": 1.86, "0": 2.96, "-1": 6.0, "-2": 8.69}, "formation_energy_with_fermi_level_in_mid_gap_eV": 2.96, "growth_for_these_energies": {"favours_the_defect": "most", "chemical_potentials_from_elements_at_0_K_eV": {"O": -1.1}, "in_equilibrium_with": ["O₂ gas at 1000 K and 1 bar"]}, "opposite_growth": {"chemical_potentials_from_elements_at_0_K_eV": {"O": -2.96}, "in_equilibrium_with": ["solid InO from Alexandria"], "adds_to_formation_energy_eV": 1.86}, "unpaired_electrons": {"+2": 2, "+1": 1, "0": 0}, "capture_of_a_carrier": {"charge_before": 1, "captures": "electron", "zero_phonon_line_eV": 1.63, "relaxation_energy_eV": 0.86, "mean_phonon_energy_meV": 68, "huang_rhys_factor": 12.7, "classical_barrier_to_nonradiative_capture_eV": 0.17, "emission_peak_if_radiative_eV": 0.77, "emission_width_at_300_K_eV": 0.61}}, "ground_state": {"method": "r²SCAN", "program": "our DFT code", "energy_above_hull_meV_per_atom": 21, "magnetic_order": "none"}, "notes_on_the_results": {"notes": ["Aligned by the mean electrostatic potential, HSE06's valence-band top lies 0.75 eV below r²SCAN's, and its conduction-band bottom 0.17 eV above r²SCAN's, whose gap is 1.81 eV with the supercell's settings. Unless it is said below, a deep level stays put while those edges move, so its depth changes by that edge's shift.", "The formation energies and levels are from single points in our DFT code with r²SCAN, at the same k-point, on the structures that VASP relaxed: the perfect cell's and the defect's at charges of +2, +1, 0, −1 and −2, and also as the trapped hole distorts it. The elements' energies are our DFT code's too, as the chemical potentials are. The structures, the spins, the orbitals that decide which states count and the relaxation that follows a capture are VASP's. So are r²SCAN's own gap and band edges above, and the energy by which the perfect crystal traps a carrier, which therefore compares only roughly with the energies here.", "No negative state was found to be stable in the gap (though the crossing (0/−2) lies only 0.12 eV inside the conduction band).", "At a charge of 0, it has 1 O at 1.55 Å, and one O atom has moved 0.8 Å away from it. At a charge of +1, with one unpaired electron and 67% of the atoms' spin on two O, it has 1 O at 1.43 Å, and one O atom has moved 0.7 Å away from it. At a charge of +2, with two unpaired electrons and 36% of the atoms' spin on one O, it has 1 O at 1.40 Å.", "At a charge of −2 it or the atoms near it can rearrange, but the best such structure that was found misses being stable by 0.24 eV where it comes nearest: it has 4 In at 2.16 to 2.26 Å and 3 O at 2.47 to 2.58 Å, and one O atom has moved 1.3 Å away from it.", "From its element at 0 K, whatever else that would form, it costs 1.10 eV less.", "At a charge of +1 the defect can capture an electron from the conduction-band bottom, which frees 1.63 eV. The atoms then move, by 2.4 amu^½ Å in mass-weighted distance, and give 0.86 eV to phonons, so the emission peaks at 0.77 eV. Of that relaxation, 0.30 eV is the correction for the cell's size, mostly for the ions' polarisation beyond it. The motion and its forces are only those within the cell. By the forces that set off that motion, the phonons' mean energy is 68 meV, and so the Huang–Rhys factor is 13. That makes the band 0.57 eV wide at half its height in the cold, and 0.61 eV at 300 K. The two states' parabolas cross 0.17 eV up, which is the classical barrier to capture without light. Any error in HSE06's gap passes into these energies. Stiff modes rule the phonons' mean energy, so the Huang–Rhys factor is a lower bound. In our tests in GaN, this method's emission peaks were 0.15 to 0.9 eV too low.", "The level (+2/+1) lies inside r²SCAN's own valence band, and would leave the gap if it moved with that edge to HSE06's. By this method, the last hole at a charge of +2 is bound hardly more deeply, if at all, than one that traps itself in the perfect crystal, which gains 0.34 eV with its self-interaction avoided. So it may belong or pass to the host, and that charge may not be stable. Each charge's spin was chosen in PBEsol, at a k-point that splits degenerate levels, so a higher one may be the true one. Only the nearest neighbours are listed, so longer bonds may be left out. HSE06 often makes so wide a gap too narrow, by a few tenths of an eV or, in the widest, by over 2 eV, so levels may lie further from one edge or both than is given, and one just inside the true gap may be missed. The edges' error also passes into the formation energies of charged states, and of those with a shallow or localised carrier.", "The remaining notes are on the crystal's structure and ground state.", "The crystal lies 21 meV per atom above another structure of this formula, a measured one (COD 2310009) in space group Ia-3."]}, "run_times": {"this_property": ["Our DFT code, r²SCAN single point, 8 runs: from 6 s (10 atoms, 4×4×4 k-mesh) to 33 s (61 atoms, 1 k-point, spin-polarised, charged cell) on 4 vCPUs (Intel Xeon), summing to 2.4 min.", "Our DFT code, HSE06 single point with band energies, 2 runs (10 atoms, 4×4×4 k-mesh, bands at 1 k-point): 9 to 13 s each on 16 vCPUs (AMD EPYC).", "Our DFT code, r²SCAN single point with band energies, 2 runs (10 atoms, 196 k-points): 7 s (bands at 16 k-points) and 11 s (bands at 4 k-points) on 4 vCPUs (Intel Xeon).", "Our DFT code, r²SCAN DFPT Γ-point phonons, permittivity and Born charges with their ground state (10 atoms, 5×5×5 k-mesh, further k-points of its own for the field's response): 52 s on 4 vCPUs (Intel Xeon 6975P-C).", "pydefect, finite-size charge corrections, 27 runs: 2 to 4 s each on 4 vCPUs, summing to 63 s.", "Its runs, timed or not, include those on the perfect crystal, and any on an element, but not those behind its hull of competing phases."]}}